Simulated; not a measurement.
{"formula": "UHSI", "space_group": "R3m", "property": "band gap", "method": {"name": "HSE06, without phonons or spin–orbit coupling", "program": "dft", "known_error": "We have no test on such magnets, and in our tests on four magnetic dioxides of actinides HSE06 missed the measured gap by 0.3 eV on average."}, "notes": ["The least direct gap is taken within one spin.", "HSE06's band edges were sought on its k-mesh, at points where the ground state's bands lie at or near their edges, and where its own levels pointed to a narrower gap. So a place that symmetry doesn't fix is usually taken from those bands, and is only rough.", "HSE06 with spin–orbit coupling isn't set up here for magnets.", "Spin–orbit coupling, which is left out, splits a partly filled f shell, and may change this gap markedly.", "Coordinates of k are in the reciprocal axes of the conventional cell.", "The remaining notes are on the crystal's structure and ground state.", "A partly filled 5f shell has several states in r²SCAN, and a calculation can end in one that is up to 0.1 eV per atom above the lowest, with another gap and another ranking of the magnetic orders.", "The ground state's moments on uranium are the spins alone, without the orbital moments that spin–orbit coupling brings. The real moments on uranium, and their order, may be quite different, or they may vanish.", "r²SCAN puts the filled 5f levels of uranium too high and the empty ones too low, so the real gap may be much wider than r²SCAN's.", "The ground state's two gaps alone don't show whether spin–orbit coupling has inverted the bands.", "r²SCAN+rVV10 can choose the wrong magnetic order, or give one to a crystal that really has none."], "caution": "The crystal's structure or ground state is in some doubt; see the notes after the results.", "structure": {"cell": {"a": 3.914, "c": 20.967}, "sites": [["U", "3a", 0, 0, 0], ["H", "3a", 0, 0, 0.3422], ["S", "3a", 0, 0, 0.5947], ["I", "3a", 0, 0, 0.7741]], "relaxed_in": "r²SCAN+rVV10", "starting_structure": "a calculated one from the Alexandria database"}, "values": {"band_gap_eV": 2.39, "gap_type": "indirect", "valence_top_at": "near k = (0.11, 0.11, 0)", "conduction_bottom_at": "near k = (0.32, 0.32, 0)", "least_direct_gap_eV": 2.67, "least_direct_gap_at": "near k = (0.11, 0.11, 0)", "band_gap_with_spin_orbit_eV": null}, "ground_state": {"method": "r²SCAN+rVV10", "program": "dft", "energy_above_hull_meV_per_atom": 76, "band_gap_eV": 0.6, "band_gap_with_spin_orbit_eV": 0.35, "magnetic_order": "ferromagnetic"}, "notes_on_the_results": {"notes": ["Both edges belong to the majority spin.", "The remaining notes are on the crystal's structure and ground state.", "A distortion to a lower symmetry strains the crystal by up to 0.4% and shifts atoms by up to 0.02 Å, which is averaged out in the structure that is given."]}, "run_times": {"this_property": ["HSE06 single point with band energies, 2 runs (4 atoms, 81 k-points, bands at 10 k-points, spin-polarised): 5.2 to 5.5 min each on 16 vCPUs.", "PBEsol+U single point, 2 runs (4 atoms, 30 k-points, spin-polarised): 11 to 24 s each on 4 vCPUs (Intel Xeon).", "PBEsol+U search for the lowest filling of the orbitals (4 atoms, 30 k-points, spin-polarised, light settings): 46 s on 4 vCPUs (Intel Xeon).", "Together these used 2.9 vCPU-hours."]}}